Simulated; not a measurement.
{"material": "R-3m Y₂C(0001) on P6₃/mmc Re(0001)", "family": "joints between two conductors", "design": {"substrate": "Re", "film": "Y2C", "fit": 1}, "method": "One abrupt interface between two stoichiometric slabs in vacuum, at 0 K, with the film strained to the substrate. Indices are on the axes of each space group's standard setting. Each crystal was relaxed beforehand in r²SCAN+rVV10 in VASP. The learned potential PET-MAD ranked its faces and endings, and with D3 chose the arrangement, and but for magnetic metals and some other magnets set the film's thinning and inner displacements and each slab's far face, which DFT holds as they are. r²SCAN+rVV10 in our DFT code (PAW, 480 eV, dipole correction) relaxed up to 6 Å on each side of the interface, and the same atoms of each slab alone, for up to three pairs of endings. The values are those of the pair with the highest work of separation less the cost of its two cuts, which is the potential's less what the bare slabs gain in DFT.", "check_against_measurements": {"summary": "The works were compared with published values for 30 pairs. The 6 pairs of solid elements, whose values rest on estimated surface energies, were 0.27 J/m² off (root mean square), but the 24 of a metal on a carbide, nitride or boride, mostly measured as liquid drops and then raised by 28% (the median by which the solid metals' calculated surface energies exceed their liquids' measured surface tensions), were 1.3 J/m² too high on average, and their differences hardly beat predicting none (1.15 against 1.26 J/m²). The work functions of 41 faces, nearly all of elements, were 0.31 eV off, and 0.11 eV too low on average. Works between other compounds, and the distance, are unchecked. About a fifth of the library was added after this comparison: most of its magnets, ordered alloys and semimetals, every crystal of over 24 atoms, and those with Pr, Nd or a noble gas.", "properties": {"work of separation": {"bar": "missed, with an error in a change of 1.18 J/m², against a bar of 0.45 and 1.44 for predicting no change", "least_change_taken_as_resolved": "1.45 J/m²"}, "contact potential": {"bar": "missed, with an error in a change of 0.41 eV, against a bar of 0.30 and 0.82 for predicting no change", "least_change_taken_as_resolved": "0.45 eV"}}}, "warnings": ["Nothing tests how far the two crystals would react in time, or whether this interface could be grown. Other faces, endings or oxygen contents can give very different values."], "substrate": {"formula": "Re", "space_group": "P6_3/mmc", "lattice_lengths_A": [2.751, 2.751, 4.448], "face": "(0001)", "cells_in_the_ending": 1, "outer_planes_before_relaxing": "Re, Re at 2.2 Å", "bare_work_function_eV": 5.09}, "film": {"formula": "Y2C", "space_group": "R-3m", "lattice_lengths_A": [3.61, 3.61, 18.305], "face": "(0001)", "cells_in_the_ending": 1, "outer_planes_before_relaxing": "Y, C at 1.3 Å, Y at 2.7 Å", "on_the_relaxed_bare_face": "each element's outermost atom lies at a depth of 0.0 Å for Y and 1.2 Å for C", "note": "The lattice lengths are the unstrained crystal's, and the bare levels the strained film's.", "bare_work_function_eV": 3.96}, "fit": "4 cells of Y₂C(0001) on 7 of Re(0001), with [11-20] along [5-4-10], in 45.9 Å² and 66 atoms; the film is strained by +0.8% and +0.8% in the plane and −0.3% along its normal", "values": {"work_of_separation_J_per_m2": 3.35, "shortest_distance_across_A": 2.95, "contact_potential_eV": -1.13}, "standard_errors": {}, "definitions": {"work_of_separation_J_per_m2": "The energy to part the interface into two relaxed slabs, with the film still strained.", "shortest_distance_across_A": "The shortest distance between an atom of the substrate and one of the film.", "contact_potential_eV": "The film's work function less the substrate's, on the bare faces that join."}, "search": ["the learned potential PET-MAD, with D3's dispersion, relaxed 32 placings, and has a work of separation of 3.71 J/m² for this one", "Re ends, before relaxing and in one cell of its face, in Re, Re at 2.2 Å", "Y₂C ends, before relaxing and in one cell of its face, in Y, C at 1.3 Å, Y at 2.7 Å"], "other_endings": [], "bonding": "shortest distance across 2.95 Å (Y–Re, the film's atom first); contacts within 1.17 times their covalent radii and 0.7 Å of both atoms' shortest: Y–Re 26.2 per nm² at 2.95–3.38 Å", "structure": {"cell_A": [[-1.375, 7.147, 0.0], [-5.502, -4.765, 0.0], [0.0, 0.0, 35.84]], "symbols": "Re Re Re Re Re Re Re Re Re Re Re Re Re Re Re Re Re Re Re Re Re Re Re Re Re Re Re Re Re Re Re Re Re Re Re Re Re Re Re Re Re Re Y C Y Y C Y Y C Y Y C Y Y C Y Y C Y Y C Y Y C Y", "substrate_atoms": 42, "positions_from_the_learned_potential_A": [[-4.13, -0.79, 6.66], [-2.75, -1.59, 8.78], [-4.13, -0.79, 11.04], [-2.75, -1.58, 13.27], [-4.14, -0.79, 15.49], [-2.85, -1.61, 17.62], [-5.5, 1.59, 6.66], [-4.13, 0.79, 8.78], [-5.5, 1.59, 11.04], [-4.12, 0.8, 13.26], [-5.5, 1.58, 15.49], [-4.07, 0.79, 17.72], [-2.75, 1.59, 6.66], [-1.38, 0.79, 8.78], [-2.75, 1.59, 11.04], [-1.37, 0.79, 13.27], [-2.75, 1.57, 15.53], [-1.38, 0.79, 17.77], [-4.13, 3.97, 6.66], [-2.75, 3.18, 8.78], [-4.13, 3.97, 11.04], [-2.74, 3.17, 13.27], [-4.13, 3.97, 15.45], [-2.71, 3.26, 17.62], [-5.5, -3.18, 6.66], [-5.5, 3.18, 8.78], [-5.5, -3.18, 11.04], [-5.51, 3.17, 13.27], [-5.51, -3.17, 15.53], [-5.44, 3.09, 17.62], [-1.38, 3.97, 6.66], [-5.5, -1.59, 8.78], [-1.38, 3.97, 11.04], [-5.5, -1.6, 13.26], [-1.36, 3.97, 15.48], [-5.53, -1.64, 17.71], [-1.38, -0.79, 6.66], [-1.38, 5.56, 8.78], [-1.38, -0.79, 11.04], [-1.38, 5.56, 13.26], [-1.36, -0.79, 15.53], [-1.4, 5.6, 17.72], [-4.8, -3.63, 29.18], [-4.8, 1.93, 27.9], [-1.36, 6.3, 26.51], [-4.83, 1.96, 23.07], [-1.39, 6.33, 21.82], [-4.86, -3.58, 20.4], [-5.48, -0.05, 29.18], [-4.11, -1.64, 27.9], [-0.67, 2.73, 26.51], [-4.13, -1.61, 23.07], [-0.7, 2.75, 21.82], [-5.51, -0.02, 20.37], [-2.05, -1.24, 29.18], [-2.05, 4.32, 27.9], [-4.11, 3.92, 26.51], [-2.07, 4.34, 23.07], [-4.14, 3.95, 21.82], [-2.03, -1.19, 20.4], [-2.73, 2.33, 29.18], [-1.36, 0.74, 27.9], [-3.42, 0.35, 26.51], [-1.39, 0.77, 23.08], [-3.45, 0.38, 21.82], [-2.76, 2.32, 20.4]], "relaxed_positions_A": [[-4.13, -0.79, 6.66], [-2.75, -1.59, 8.78], [-4.13, -0.79, 11.04], [-2.75, -1.59, 13.2], [-4.15, -0.78, 15.52], [-2.85, -1.59, 17.56], [-5.5, 1.59, 6.66], [-4.13, 0.79, 8.78], [-5.5, 1.59, 11.04], [-4.13, 0.8, 13.2], [-5.52, 1.56, 15.52], [-4.07, 0.79, 17.69], [-2.75, 1.59, 6.66], [-1.38, 0.79, 8.78], [-2.75, 1.59, 11.04], [-1.38, 0.79, 13.19], [-2.76, 1.58, 15.53], [-1.38, 0.79, 17.71], [-4.13, 3.97, 6.66], [-2.75, 3.18, 8.78], [-4.13, 3.97, 11.04], [-2.75, 3.17, 13.2], [-4.13, 3.97, 15.47], [-2.71, 3.26, 17.57], [-5.5, -3.18, 6.66], [-5.5, 3.18, 8.78], [-5.5, -3.18, 11.04], [-5.51, 3.17, 13.2], [-5.51, -3.17, 15.53], [-5.46, 3.1, 17.56], [-1.38, 3.97, 6.66], [-5.5, -1.59, 8.78], [-1.38, 3.97, 11.04], [-5.5, -1.59, 13.2], [-1.36, 3.97, 15.52], [-5.54, -1.65, 17.69], [-1.38, -0.79, 6.66], [-1.38, 5.56, 8.78], [-1.38, -0.79, 11.04], [-1.38, 5.55, 13.2], [-1.37, -0.79, 15.53], [-1.41, 5.61, 17.69], [-4.82, -3.6, 29.11], [-4.82, 1.96, 27.83], [-1.38, 6.33, 26.45], [-4.82, 1.97, 23.05], [-1.39, 6.33, 21.78], [-4.85, -3.58, 20.37], [-5.51, -0.02, 29.11], [-4.13, -1.61, 27.83], [-0.69, 2.76, 26.45], [-4.13, -1.61, 23.05], [-0.69, 2.76, 21.78], [-5.51, -0.02, 20.37], [-2.07, -1.22, 29.11], [-2.07, 4.34, 27.83], [-4.13, 3.95, 26.45], [-2.07, 4.35, 23.05], [-4.13, 3.95, 21.76], [-2.04, -1.19, 20.37], [-2.76, 2.36, 29.11], [-1.38, 0.77, 27.83], [-3.44, 0.37, 26.45], [-1.38, 0.78, 23.07], [-3.44, 0.39, 21.78], [-2.76, 2.33, 20.37]], "largest_force_eV_per_A": 0.056}, "run_times": ["structure search with the learned potential PET-MAD and D3 (66 atoms): 64 s on 16 vCPUs (Intel Xeon).", "r²SCAN+rVV10 relaxation of a slab in our DFT code, 2 runs (24 to 66 atoms): 145 to 1,264 s each on 16 vCPUs (AMD EPYC).", "r²SCAN+rVV10 single point of a slab in our DFT code, 2 runs (24 to 66 atoms): 46 to 622 s each on 16 vCPUs (AMD EPYC).", "r²SCAN+rVV10 relaxation of a slab in our DFT code (42 atoms): 72 s on 16 vCPUs (AMD EPYC).", "r²SCAN+rVV10 single point of a slab in our DFT code (42 atoms): 21 s on 16 vCPUs (AMD EPYC)."]}